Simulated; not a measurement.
{"formula": "Sc2RuZn3", "space_group": "P6_3/mmc", "property": "electric field gradients and quadrupole couplings", "method": {"name": "r²SCAN", "program": "dft", "known_error": "In our tests on 74 crystals, 83 quadrupole couplings of various elements lay typically 10% from the measured ones, and within 25% four times in five, though small ones can be far off."}, "notes": ["The gradients are for atoms at rest. Vzz is the tensor's principal value of largest size. A coupling is the size of eQVzz/h, for the isotope's tabulated quadrupole moment Q (Stone, IAEA, INDC(NDS)-0833, 2021)."], "caution": "Some of these results are doubtful; see the notes after them.", "values": {"sites": {"Sc": {"Vzz_1e21_V_per_m2": 1.91, "asymmetry": 0.0, "Vzz_axis": "along c", "isotope": "45Sc", "quadrupole_coupling_size_MHz": 10.2, "highest_NQR_line_MHz": 2.18}, "Ru": {"Vzz_1e21_V_per_m2": -5.33, "asymmetry": 0.0, "isotope": "101Ru", "quadrupole_coupling_size_MHz": 59.2, "highest_NQR_line_MHz": 17.8}, "Zn": {"Vzz_1e21_V_per_m2": -4.45, "asymmetry": 0.66, "isotope": "67Zn", "quadrupole_coupling_size_MHz": 13.1, "highest_NQR_line_MHz": 3.67}}}, "structure": {"cell": {"a": 5.055, "c": 8.777}, "sites": [["Sc", "4f", "1/3", "2/3", 0.0537], ["Ru", "2a", 0, 0, 0], ["Zn", "6h", 0.8332, 0.6664, 0.25]], "relaxed_in": "r²SCAN", "starting_structure": "a calculated one from the Alexandria database"}, "ground_state": {"method": "r²SCAN", "program": "dft", "energy_above_hull_meV_per_atom": 36, "magnetic_order": "none"}, "notes_on_the_results": {"notes": ["At Ru and Zn, a coarser mesh of k-points may change the gradient by up to a quarter, or by 0.04 × 10²¹ V/m² where it is small.", "The remaining notes are on the crystal's structure and ground state.", "Another structure of this formula, one from Alexandria in space group R-3m, lies 30 meV per atom below the crystal."]}, "run_times": {"this_property": ["r²SCAN single point with electric field gradients (12 atoms, 1,352 k-points): 13 s on 16 vCPUs (Intel Xeon).", "r²SCAN single point with electric field gradients (12 atoms, 600 k-points): 49 s on 4 vCPUs (Intel Xeon).", "Together these used 6.7 vCPU-minutes."]}}